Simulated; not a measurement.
{"formula": "ZnTiO3", "space_group": "R3c", "property": "point defect", "of": {"defect": "Al on Ti's site"}, "method": {"name": "r²SCAN supercell at one k-point, searched from several starting structures in PBEsol, relaxed in VASP, given its energies by single points in our DFT code, corrected for its size, and set against HSE06's band edges", "program": "VASP 6.6.1 for the supercells' structures, with our DFT code for their energies, our DFT code for the band edges and the permittivity, and pydefect 0.10.1 for the correction", "known_error": "Twenty-four acceptors' levels were 0.26 eV from measured ones on average, and mostly too deep, and localised holes were up to 0.8 eV too deep; formation energies were 0.5 eV off for Schottky and Frenkel pairs, nearly all in halides, and a like calculation of neutral oxygen vacancies was 0.8 eV off. All those tests but the oxygen vacancies' had VASP's energies for the supercells, and not our DFT code's. The cells weren't relaxed again in our DFT code, which would usually change the energies only slightly. A capture's relaxation and emission peak are more sensitive to that."}, "notes": ["Charges from +3 to −1 were calculated, in a supercell of 80 atoms whose images lie 10.2 Å apart. There, at one mean-value k-point, away from Γ, VASP relaxed twelve defect structures with PBEsol, and then, with r²SCAN, the best at each charge that the defect held. A relaxation stops, often at its first step in the second functional, once it is predicted to gain under 4 meV more in the first or 8 meV in the second, and that gain is counted. One that runs out of steps may have up to 50 meV left. The size correction (after Kumagai and Oba) uses a static permittivity of 28 to 37 by axis.", "The remaining notes are on the crystal's structure and ground state.", "A real form can lie above another if it is made at high pressure or temperature. DFT can also misrank two forms, as r²SCAN puts rutile above anatase, and hcp Co above bcc.", "In a wide-gap oxide of Ti, V, Nb, Ta, Mo or W, the gap in r²SCAN is typically 0 to 15% below the measured edge of absorption, by our tests."], "caution": "Some of these results are doubtful; see the notes after them.", "structure": {"cell": {"a": 5.083, "c": 13.752}, "sites": [["Zn", "6a", 0, 0, 0], ["Ti", "6a", 0, 0, 0.2204], ["O", "18b", 0.0429, 0.3434, 0.2829]], "relaxed_in": "r²SCAN", "starting_structure": "a calculated one from the Materials Project"}, "values": {"host_band_gap_eV": 4.57, "stable_charges": [1, 0, -1], "further_charges_may_be_stable": true, "transition_levels": [{"charges": "+1/0", "above_valence_band_eV": null, "below_conduction_band_eV": null}, {"charges": "0/-1", "above_valence_band_eV": 0.64, "below_conduction_band_eV": 3.93, "kind": "hole localised at the defect"}], "formation_energy_with_fermi_level_at_valence_band_top_eV": {"+1": null, "0": 2.2, "-1": 2.84}, "formation_energy_with_fermi_level_in_mid_gap_eV": 0.56, "growth_for_these_energies": {"favours_the_defect": "most", "chemical_potentials_from_elements_at_0_K_eV": {"Al": -6.85, "Ti": -7.85}, "in_equilibrium_with": ["the phases into which the crystal would decompose, in its place", "O₂ gas at 1000 K and 1 bar", "solid ZnO from the Materials Project", "solid ZnAl₂O₄ from the Materials Project"]}, "unpaired_electrons": {"+1": null, "0": 1, "-1": 0}, "capture_of_a_carrier": {"charge_before": 0, "captures": "electron", "zero_phonon_line_eV": 3.93, "relaxation_energy_eV": 0.98, "mean_phonon_energy_meV": 56, "huang_rhys_factor": 17.4, "classical_barrier_to_nonradiative_capture_eV": 2.23, "emission_peak_if_radiative_eV": 2.95, "emission_width_at_300_K_eV": 0.62}}, "ground_state": {"method": "r²SCAN", "program": "our DFT code", "energy_above_hull_meV_per_atom": 35, "magnetic_order": "none"}, "notes_on_the_results": {"notes": ["Aligned by the mean electrostatic potential, HSE06's valence-band top lies 0.78 eV below r²SCAN's, and its conduction-band bottom 0.54 eV above r²SCAN's, whose gap is 3.25 eV with the supercell's settings. Unless it is said below, a deep level stays put while those edges move, so its depth changes by that edge's shift.", "The formation energies and levels are from single points in our DFT code with r²SCAN, at the same k-point, on the structures that VASP relaxed: the perfect cell's and the defect's at charges of +3, +2, +1, 0 and −1, and also as the trapped hole distorts it. The elements' energies are our DFT code's too, as the chemical potentials are. The structures, the spins, the orbitals that decide which states count and the relaxation that follows a capture are VASP's. So are r²SCAN's own gap and band edges above, and the energy by which the perfect crystal traps a carrier, which therefore compares only roughly with the energies here.", "The level (+1/0) isn't settled, since if the localised hole comes out too deep, it comes out too near the valence band. At the level (0/−1) the hole is localised on a single O (one with 1 Al, 1 Ti and 2 Zn neighbours). Its energy is taken from the orbital that it empties, in the distorted cell with that orbital filled, since r²SCAN would spread it out, and moves with the valence-band top from r²SCAN to HSE06.", "At a charge of −1, it has 6 O at 1.89 to 2.01 Å, where Ti had 6 O at 1.86 to 2.12 Å. At a charge of +1, it has 6 O at 1.82 to 2.01 Å, where Ti had 6 O at 1.86 to 2.12 Å, and lies 0.4 Å off the site, and one O atom has moved 0.9 Å off its site. At a charge of 0 the defect has the localised hole. 65% of its orbital is on one O. The O's bond to Al, of 1.89 Å, lengthens by 0.03 Å, its 2 bonds to Zn, of 1.99 to 2.16 Å, lengthen by between 0.03 and 0.24 Å, and its bond to Ti, of 2.03 Å, lengthens by 0.22 Å.", "These energies put the crystal 35 meV per atom above its competing phases of other formulas, so it is taken as level with them, which narrows the chemical potentials' range or fixes them.", "At a charge of 0 the defect can capture an electron from the conduction-band bottom, which frees 3.93 eV. The atoms then move, by 2.2 amu^½ Å in mass-weighted distance, and give 0.98 eV to phonons, so the emission peaks at 2.95 eV. Of that relaxation, 0.32 eV is the correction for the cell's size, mostly for the ions' polarisation beyond it. The motion and its forces are only those within the cell. By the forces that set off that motion, the phonons' mean energy is 56 meV, and so the Huang–Rhys factor is 17. That makes the band 0.55 eV wide at half its height in the cold, and 0.62 eV at 300 K. The two states' parabolas cross 2.2 eV up, which is the classical barrier to capture without light. Any error in HSE06's gap passes into these energies. Stiff modes rule the phonons' mean energy, so the Huang–Rhys factor is a lower bound. The electron is taken from its band's edge, though by this method it first traps itself in this crystal, by 0.46 eV, which would lower the zero-phonon line by as much. In our tests in GaN, this method's emission peaks were 0.15 to 0.9 eV too low.", "A state at a charge of +2 isn't counted, since this method can't put a further, loosely held hole on the same footing as the trapped first one.", "Whether the perfect crystal traps a hole as deeply isn't known.", "O₂ is taken as no richer than at 1000 K and 1 bar, and all else is at 0 K. With the Fermi level less than 1.73 eV below the conduction-band bottom its energy is below zero, so it would form until it had pushed the Fermi level back.", "The charge 0 is stable by only 0.05 eV, which is within this method's error, so it may not be stable at all. This Al has no valence electron left to give once the defect's charge is −1, so at +1 the further holes are on the host's atoms, some of which may have formed a new bond. Only the nearest neighbours are listed, so longer bonds may be left out. In such a compound of Ti, HSE06's gap may be too wide as well as too narrow, and the levels' depths err with it. The edges' error also passes into the formation energies of charged states, and of those with a shallow or localised carrier.", "With two or more holes, this defect may have a lower structure than the search found, since two O atoms can then bond, and not every pair was tried. So the values that this is likeliest to change aren't given, and the others are for the structures that were found.", "The remaining notes are on the crystal's structure and ground state.", "Another structure of this formula, one from the Materials Project in space group R-3, lies 26 meV per atom below the crystal."]}, "run_times": {"this_property": ["Our DFT code, r²SCAN single point, 8 runs: from 6 s (10 atoms, 108 k-points) to 47 s (80 atoms, 1 k-point, spin-polarised, charged cell) on 4 vCPUs (Intel Xeon), summing to 3.9 min.", "Our DFT code, HSE06 single point with band energies (10 atoms, 4×4×4 k-mesh, bands at 2 k-points): 19 s on 16 vCPUs (AMD EPYC).", "Our DFT code, r²SCAN single point with band energies, 2 runs (10 atoms, 6×6×6 k-mesh): 6 s (bands at 18 k-points) and 11 s (bands at 4 k-points) on 4 vCPUs (AMD EPYC).", "Our DFT code, r²SCAN DFPT Γ-point phonons, permittivity and Born charges with their ground state (10 atoms, 108 k-points, further k-points of its own for the field's response): 24 s on 4 vCPUs (AMD EPYC 9R45).", "pydefect, finite-size charge corrections, 21 runs: 2 to 4 s each on 4 vCPUs (AMD EPYC), summing to 50 s.", "Its runs, timed or not, include those on the perfect crystal, and any on an element, but not those behind its hull of competing phases."]}}